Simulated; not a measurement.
{"formula": "Ba3SiO", "space_group": "Pnma", "property": "surface energy and band edges", "of": {"face": "(0 1 0)", "terminations": ["half a plane of Ba, with O at 0.40 Å beneath it as cut", "half a plane of Ba, with BaSi at 2.27 Å beneath it as cut"]}, "method": {"name": "r²SCAN+rVV10 on a slab, with HSE06 for the band edges that are marked so", "program": "dft", "known_error": "In our tests on ten faces, ionisation energies were on average 0.4 eV off in HSE06 and 0.8 in r²SCAN, and up to 1.1 and 1.7 too low (MgO), and seven faces' affinities 0.3 and 0.4 eV off on average, and up to 0.9 and 1.2; the surface energy is untested."}, "notes": ["The band edges given are the crystal's own.", "The surface stress is rough: in our test on one face of a metal, it went from 0.8 to 1.9 N/m with the mesh and the thickness.", "The cut leaves half of one plane on each side, and a face that ends in a whole plane can have very different values.", "The cut breaks 8.8 Ba–Si (3.32 to 3.78 Å) and 7.0 Ba–O (2.72 to 2.73 Å) bonds per nm², for the two new faces together.", "The slab's two sides differ, so its energy and stress are their means, and any pair of numbers is in the order of the terminations.", "The slab is bare and stoichiometric. A learned potential (PET-OMat) chose its cut and starting positions, from which r²SCAN+rVV10 relaxed it, with its middle held. A reconstruction may have been missed."], "caution": "Some of these results are doubtful; see the notes after them.", "structure": {"cell": {"a": 7.574, "b": 10.689, "c": 7.505}, "sites": [["Ba", "4c", 0.0147, 0.25, 0.0726], ["Ba", "8d", 0.2161, 0.0378, 0.7153], ["Si", "4c", 0.4698, 0.25, 0.9904], ["O", "4a", 0, 0, 0]], "relaxed_in": "r²SCAN+rVV10", "starting_structure": "a calculated one from the Materials Project", "slab": {"atoms": 80, "thickness_A": 21.4, "surface_cell": {"a": 7.5, "b": 15.15, "gamma": 90.0}}}, "values": {"mean_surface_energy_J_per_m2": 0.82, "ionisation_energy_eV": [1.87, 2.22], "electron_affinity_eV": [1.45, 1.8], "ionisation_energy_hse06_eV": [1.74, 2.16], "electron_affinity_hse06_eV": [1.13, 1.56], "work_function_eV": [1.9, 2.25], "mean_tensile_surface_stress_averaged_over_directions_N_per_m": 0.3, "outer_atoms_move_out_from_slab_middle_A": [{"Ba": -0.17}, {"Ba": -0.21}]}, "ground_state": {"method": "r²SCAN+rVV10", "program": "dft", "energy_above_hull_meV_per_atom": 0, "magnetic_order": "none"}, "notes_on_the_results": {"notes": ["The slab has next to no gap, because its faces have states of their own or charge passes between them. Moments or a larger reconstruction could open a gap and lower the energy.", "HSE06 was run on a mesh that is coarse for a slab with no gap, so its band edges are less sure.", "Another cut of this face, which the learned potential puts about as low or lower, wasn't calculated to the end or failed a check.", "The remaining notes are on the crystal's structure and ground state.", "In r²SCAN+rVV10, a gap as narrow as this crystal's is often half the real one, or less."]}, "run_times": {"this_property": ["The learned potential PET-OMat, first guess at the structure, which DFT may not use (20 atoms): 7 s on 4 vCPUs (Intel Xeon).", "The learned potential PET-OMat, screening and relaxations of candidate slabs, 3 runs (at most 128 atoms): from 52 s (1 face) to 7.8 min (12 faces) on 16 vCPUs (AMD EPYC), summing to 9.8 min.", "r²SCAN+rVV10 relaxation in a fixed cell, 7 runs (cell with vacuum): from 38 s (40 atoms, 9 k-points, 6 steps) to 4.2 min (80 atoms, 15 k-points, 5 steps) on 16 vCPUs (AMD EPYC), summing to 11 min.", "r²SCAN+rVV10 single point, 19 runs: from 7 s (20 atoms, 60 k-points) to 6.6 min (80 atoms, 32 k-points, cell with vacuum) on 16 vCPUs (AMD EPYC), summing to 24 min.", "r²SCAN+rVV10 single point with band energies, 3 runs (cell with vacuum): from 1.9 min (60 atoms, 12 k-points, bands at 14 k-points) to 8.7 min (80 atoms, 32 k-points, bands at 17 k-points) on 16 vCPUs (AMD EPYC), summing to 13 min.", "r²SCAN+rVV10 single point with band energies, 2 runs (20 atoms, bands at 1 k-point): 14 s (24 k-points) and 17 s (32 k-points) on 4 vCPUs (AMD EPYC).", "HSE06 single point with band energies (20 atoms, 24 k-points, bands at 1 k-point): 27 s on 32 vCPUs (AMD EPYC).", "HSE06 single point, 3 runs (40 atoms, 6 k-points, cell with vacuum): 24 to 42 min each on 16 vCPUs (AMD EPYC), summing to 1.7 h.", "Together these used 42 vCPU-hours.", "These runs were for 4 cuts of its faces together."]}}